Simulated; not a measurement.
{"formula": "CsCaAsI6", "space_group": "P312", "property": "relaxed structure and formation energy", "method": {"name": "r²SCAN+rVV10", "program": "our DFT code"}, "notes": ["A learned potential took the relaxation's first steps, and DFT finished it. No distortion of lower symmetry was looked for, except any that an order of spins or orbitals brings, so the crystal may be unstable against one.", "The values with spin–orbit coupling rest on a further run, with no atom moved. All the others leave it out. In our tests on six compounds, our DFT code and VASP differed by 0.01 eV per atom on average in the coupling's effect on the formation energy.", "The hull is built from a list of measured and predicted phases of these elements, in the same method. Most of those were relaxed by a learned potential and then loosely by DFT, which in a few left the potential's cell as it was.", "The formation energy is relative to bcc Cs, fcc Ca, grey As and solid I₂.", "Our list of phases has no other structure of this formula, so none was compared.", "The gap of a halide in r²SCAN+rVV10 is typically 25 to 35% too narrow, by our tests.", "With spin–orbit coupling a gap in r²SCAN+rVV10 is usually too narrow, so it needn't be nearer the real one than the gap without."], "structure": {"cell": {"a": 7.696, "c": 8.429}, "sites": [["Cs", "1a", 0, 0, 0], ["Ca", "1d", "1/3", "2/3", 0.5], ["As", "1f", "2/3", "1/3", 0.5], ["I", "6l", 0.375, 0.0223, 0.7018]], "relaxed_in": "r²SCAN+rVV10", "before_relaxation": {"source": "a calculated one from the Alexandria database", "space_group": "P312", "cell": {"a": 7.859, "c": 8.673}, "sites": [["Cs", "1a", 0, 0, 0], ["Ca", "1d", "1/3", "2/3", 0.5], ["As", "1f", "2/3", "1/3", 0.5], ["I", "6l", 0.3816, 0.023, 0.6975]]}}, "values": {"formation_energy_eV_per_atom": -1.049, "energy_above_hull_meV_per_atom": 86, "cohesive_energy_eV_per_atom": 2.69, "band_gap_eV": 2.87, "gap_is_direct": false, "least_direct_gap_eV": 2.9, "density_g_per_cm3": 3.88, "volume_Å3_per_atom": 48.04, "magnetic_order": "none", "formation_energy_with_spin_orbit_eV_per_atom": -1.036, "band_gap_with_spin_orbit_eV": 2.6, "least_direct_gap_with_spin_orbit_eV": 2.62, "dimensions_of_bonding": 3, "is_polar": false, "nearest_neighbours_Å": {"As–I": 2.88, "Ca–I": 3.1, "Cs–I": 3.77}, "neighbours": {"Cs": "6 I at 3.77 Å [CsI₆ octahedron, angles 80 to 103°]", "Ca": "6 I at 3.10 Å [CaI₆ octahedron, angles 80 to 95°]", "As": "6 I at 2.88 Å [AsI₆ octahedron, angles 88 to 95°]", "I": "1 As at 2.88 Å, 1 Ca at 3.10 Å and 1 Cs at 3.77 Å"}, "lowest_mixture_of_other_formulas": [{"formula": "Cs3As2I9", "space_group": "P6_3/mmc", "share_of_atoms": 0.518, "formation_energy_eV_per_atom": -0.945, "structure_is_by_analogy": true}, {"formula": "CaI2", "space_group": "P-3m1", "share_of_atoms": 0.333, "formation_energy_eV_per_atom": -1.849, "structure_is_from": "the Materials Project"}, {"formula": "AsI3", "space_group": "R-3", "share_of_atoms": 0.148, "formation_energy_eV_per_atom": -0.198, "structure_is_from": "the Materials Project"}], "energy_above_that_mixture_meV_per_atom": 86}, "notes_on_the_results": {"notes": ["Through its 6 I, Ca shares edges with 3 As. Through its 6 I, As shares edges with 3 Ca. That count leaves out Cs.", "No moments survive from a start with parallel spins.", "The band gap is indirect, from a point near k = (0.6, −0.2, 0.4) to a point near k = (0.34, 0.31, 0.26). At their nearest, the two edges' k-points lie 0.27 Å⁻¹ apart. The least direct gap lies at a point near k = (0.26, 0.24, 0.32). Here k is in the reciprocal axes of the conventional cell."], "on_the_method": {"known_error": "On compounds with a large volume per atom in our tests, it missed measured formation enthalpies by 0.06 eV per atom and volumes by 1.7% on average. Its competing phases and elements may have used any of our builds. Put on one zero, their energies agreed within 0.13 meV per atom in nine of ten, but about one magnetic run in fifty ended in another state."}}, "run_times": {"relaxation_and_ground_state": ["The learned potential PET-MAD, first guess at the structure, which DFT may not use (9 atoms): 13 s on 4 vCPUs (AMD EPYC).", "Our DFT code, r²SCAN+rVV10 single point, 2 runs (9 atoms, 3×3×3 k-mesh): 6 s and 12 s (spin-polarised) on 4 vCPUs (AMD EPYC).", "Our DFT code, r²SCAN+rVV10 relaxation (9 atoms, 3×3×3 k-mesh, 7 steps): 16 s on 4 vCPUs (AMD EPYC).", "Our DFT code, r²SCAN+rVV10 relaxation (9 atoms, 5×5×5 k-mesh, 2 steps): 6 s on 16 vCPUs (AMD EPYC).", "Our DFT code, r²SCAN+rVV10 single point with band energies (9 atoms, 3×3×3 k-mesh, bands at 40 k-points): 12 s on 16 vCPUs (Intel Xeon).", "Our DFT code, r²SCAN+rVV10 single point with band energies, 3 runs (9 atoms, 3×3×3 k-mesh): from 11 s (bands at 19 k-points) to 13 s (bands at 31 k-points) on 4 vCPUs (AMD EPYC), summing to 37 s.", "Our DFT code, r²SCAN+rVV10+SOC single point with band energies, 2 runs (9 atoms, 3×3×3 k-mesh): 11 s (bands at 13 k-points) and 52 s (with a search for the band edges over many further k-points) on 16 vCPUs.", "Together these used 27 vCPU-minutes."]}}